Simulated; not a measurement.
{"formula": "PuOs2", "space_group": "Fd-3m", "property": "relaxed structure and formation energy", "method": {"name": "r²SCAN", "program": "our DFT code", "known_error": "On compounds of Pa to Cm in our tests, with or without rVV10, it missed over 50 measured formation enthalpies by 0.07 to 0.08 eV per atom and 147 volumes by 2.2% on average."}, "notes": ["A learned potential took the relaxation's first steps, and DFT finished it. No distortion of lower symmetry was looked for, except any that an order of spins or orbitals brings, so the crystal may be unstable against one.", "The values with spin–orbit coupling rest on a further run, with no atom moved and the spins started along c. All the others leave it out. With Pa to Cm we haven't tested the coupling's effect on the formation energy against measurement, and it can differ much between functionals and between programs.", "The hull is built from a list of measured and predicted phases of these elements, in the same method. Most of those were relaxed by a learned potential and then loosely by DFT, which in a few left the potential's cell as it was.", "In our tests the cohesive energies of 22 transition metals missed by 0.4 eV per atom on average, and a compound carries its elements' errors in proportion.", "In our tests the cohesive energies of Th to Cm missed by up to 1 eV per atom.", "The density takes Pu's mass number as 244.", "The states at the Fermi level are averaged over about 0.1 eV.", "A real form can lie above another if it is made at high pressure or temperature. DFT can also misrank two forms, as r²SCAN puts rutile above anatase, and hcp Co above bcc.", "A partly filled 5f shell has several states in r²SCAN, and a calculation can end in one that is up to 0.1 eV per atom above the lowest, with another gap and another ranking of the magnetic orders. In our tests, r²SCAN's volumes for metals with moments on plutonium ran from 6% too small to 10% too large.", "The moments on plutonium are the spins alone, without the orbital moment, which opposes the spin and is usually as large or larger. The real moments on plutonium, and their order, may be quite different, and in many such metals they vanish. With five 5f electrons plutonium's real moment is about 1 μB at most, and with six it is zero, so a larger spin here doesn't mean a larger real moment.", "Plutonium has no stable isotope, so this crystal is radioactive.", "DFT can miss strong correlation in the 5f bands of plutonium, so the real states at the Fermi level may be quite different.", "r²SCAN can give a metal moments that are too large, or that the real one lacks, and can choose the wrong order."], "caution": "Some of these results are doubtful; see the notes after them.", "structure": {"origin_choice": 2, "cell": {"a": 7.564}, "sites": [["Pu", "8a", 0.125, 0.125, 0.125], ["Os", "16d", 0.5, 0.5, 0.5]], "relaxed_in": "r²SCAN", "before_relaxation": {"source": "a measured one from the Crystallography Open Database", "space_group": "Fd-3m", "origin_choice": 2, "cell": {"a": 7.53}, "sites": [["Pu", "8a", 0.125, 0.125, 0.125], ["Os", "16d", 0.5, 0.5, 0.5]]}}, "values": {"formation_energy_eV_per_atom": -0.151, "energy_above_hull_meV_per_atom": 44, "cohesive_energy_eV_per_atom": 6.64, "band_gap_eV": 0.0, "states_at_fermi_level_per_eV_per_atom": 1.88, "unenhanced_sommerfeld_coefficient_mJ_per_K2_per_mol_of_atoms": 4.44, "density_g_per_cm3": 19.17, "volume_Å3_per_atom": 18.03, "magnetic_order": "ferrimagnetic", "kind_of_order_is_decided_in_this_method": true, "net_moment_μB_per_formula_unit": 4.03, "formation_energy_with_spin_orbit_eV_per_atom": -0.225, "band_gap_with_spin_orbit_eV": 0.0, "states_at_fermi_level_with_spin_orbit_per_eV_per_atom": 1.48, "dimensions_of_bonding": 3, "is_polar": false, "nearest_neighbours_Å": {"Os–Os": 2.67, "Pu–Os": 3.14}, "neighbours": {"Pu": "12 Os at 3.14 Å and 4 Pu at 3.28 Å", "Os": "6 Os at 2.67 Å and 6 Pu at 3.14 Å [icosahedron]"}, "lowest_mixture_of_other_formulas": [{"formula": "Pu5Os3", "space_group": "I4/mcm", "share_of_atoms": 0.533, "formation_energy_eV_per_atom": -0.141}, {"formula": "Os", "share_of_atoms": 0.467}], "energy_above_that_mixture_meV_per_atom": -76}, "measured": ["Measured at an unlisted temperature: a = 7.530 Å (Roof, Journal of Applied Crystallography 8, 687, 1975; COD 2300520). The relaxed volume is 1.4% larger.", "Measured on PuOs2 (MgZn2 type, P63/mmc): density 19.2 g/cm³ (X-ray).", "Measured: volume 17.79 Å³/atom (diffraction)."], "repeats": [{"of": "relaxation and ground state", "report": ["VASP relaxed PuOs₂ again in r²SCAN, from our DFT code's structure but with its own starting spins, with VASP's own PAW files and energies of the elements. Our DFT code's values are in brackets.", "It has space group Fd-3m, with a = 7.558 Å (7.564 Å).", "Formation energy: −0.166 eV per atom (−0.151).", "Volume: 17.99 Å³ per atom (18.03).", "Gap: 0.00 eV (0.00).", "Net moment: 3.92 μB per formula unit (4.03).", "Largest site moment: 4.70 μB (4.74).", "Magnetism: ferrimagnetic, with a net moment of 3.92 μB per formula unit (μ₀M = 0.846 T). The moments within atomic spheres, whose radii are about 0.4 of each atom's shortest bond and so grow with it, are Pu 4.70, Os −0.57 μB.", "This is the lowest state found from seven collinear starts. On the structure relaxed from parallel spins, rougher runs with fewer k-points give the states these energies in meV per Pu, by the share of Pu–Pu pairs that are opposed: parallel on Pu with Os opposed, 0; 3/4 at 3.27 Å and 1/4 at 6.27 Å, +92; all at 3.27 Å and all at 6.27 Å, +97; 3/4 at 3.27 Å and 5/12 at 6.27 Å, +105. With each relaxed and with the full k-points, the best other state whose large spins aren't parallel lies 90 meV per Pu higher. The list leaves out further states, from +126 up.", "The fillings of the 5f orbitals in these states weren't compared, so some of the difference between them may not be a coupling of the spins. A test from parallel spins can end in the filling that they have here, and so can't rule that out."], "run_times": {"this_calculation": ["The learned potential PET-OMat, finite-difference Hessian to precondition DFT's relaxation, 2 runs: 10 s (6 atoms) and 11 s (12 atoms) on 4 vCPUs (AMD EPYC)."]}}], "notes_on_the_results": {"notes": ["The formation energy is relative to distorted δ-Pu (not its usual form, antiferromagnetic in r²SCAN, unlike the real metal) and hcp Os.", "The crystal lies 44 meV per atom above another structure of this formula, in space group P6_3/mmc. That structure has a formation energy of −0.195 eV per atom and 18.0 Å³ per atom, and is listed with 12 atoms in its primitive cell. On its own mesh of k-points, that structure's gap is zero in r²SCAN. The Materials Project or the COD lists a sample in that space group.", "The relaxed crystal is itself among the listed phases, and the Materials Project or the COD lists a sample in its space group.", "Spin–orbit coupling's change in the states at the Fermi level is so large that it may come from a sharp peak in the density of states, and is then unreliable."]}, "run_times": {"relaxation_and_ground_state": ["Our DFT code, r²SCAN single point, 8 runs (spin-polarised): from 10 s (6 atoms, 5×5×5 k-mesh) to 48 s (12 atoms, 256 k-points, light settings) on 4 vCPUs (AMD EPYC), summing to 3.2 min.", "Our DFT code, r²SCAN single point, 3 runs (spin-polarised): from 18 s (12 atoms, 216 k-points, light settings) to 1.7 min (12 atoms, 500 k-points) on 16 vCPUs (AMD EPYC), summing to 2.6 min.", "Our DFT code, r²SCAN relaxation (6 atoms, 7×7×7 k-mesh, spin-polarised, 5 steps): 56 s on 4 vCPUs (AMD EPYC).", "Our DFT code, r²SCAN relaxation (12 atoms, 196 k-points, spin-polarised, 5 steps): 68 s on 16 vCPUs (AMD EPYC).", "Our DFT code, r²SCAN single point with band energies (6 atoms, 9×9×9 k-mesh, bands at 72 k-points, spin-polarised): 33 s on 4 vCPUs (AMD EPYC).", "Our DFT code, r²SCAN single point with density of states (6 atoms, 6×6×6 k-mesh, 12×12×12 k-mesh for the density of states, spin-polarised): 20 s on 4 vCPUs (AMD EPYC).", "Our DFT code, r²SCAN+SOC single point with density of states (6 atoms, 6×6×6 k-mesh, 12×12×12 k-mesh for the density of states): 63 s on 16 vCPUs (AMD EPYC).", "Together these used 96 vCPU-minutes."]}}